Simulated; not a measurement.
{"formula": "Ti2NbC3", "space_group": "Pnma", "property": "Bader charges", "method": {"name": "r²SCAN, with Bader's analysis of the density", "program": "our DFT code", "known_error": "In our tests on over 100 crystals, our DFT code's and VASP's mean charges of an element differed by 0.01 e in the median, and by about 0.3 e at most, in perchlorates, where our DFT code's match a calculation with all the electrons."}, "notes": ["A Bader charge is not an oxidation state: in a salt it's usually smaller, and in an alloy it also counts how the atoms share the space.", "Our own script averages the atoms' charges, and gives any maximum of the density on a bond between two like atoms of a non-metal or metalloid to those atoms.", "Electrons between the atoms, as in an electride, count as an atom's unless the density has a maximum there."], "structure": {"cell": {"a": 6.2, "b": 4.387, "c": 9.296}, "sites": [["Ti", "4c", 0.1242, 0.25, 0.0828], ["Ti", "4c", 0.1234, 0.25, 0.7514], ["Nb", "4c", 0.1272, 0.25, 0.4153], ["C", "4c", 0.3713, 0.25, 0.9151], ["C", "4c", 0.3756, 0.25, 0.2497], ["C", "4c", 0.3777, 0.25, 0.5848]], "relaxed_in": "r²SCAN", "starting_structure": "a calculated one from the Alexandria database"}, "values": {"mean_charges_e": {"Ti": 1.78, "Nb": 1.92, "C": -1.83}, "mean_basin_volumes_Å3": {"Ti": 7.9, "Nb": 10.5, "C": 12.3}}, "ground_state": {"method": "r²SCAN", "program": "our DFT code", "energy_above_hull_meV_per_atom": 0, "magnetic_order": "none"}, "run_times": {"this_property": ["Our DFT code, r²SCAN single point with Bader charges (24 atoms, 336 k-points): 24 s on 16 vCPUs (AMD EPYC)."]}}